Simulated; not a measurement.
{"property": "adsorption energy beyond DFT", "adsorbate": "Hacac", "adsorbate_name": "acetylacetone (enol)", "adsorbate_formula": "C5H8O2", "surface": "bare Ru(0001)", "series": ["Adsorption of the β-diketones on bare Ru(0001), changing the end groups", "Adsorption of Hacac on the close-packed faces of bare metals, changing the metal", "Adsorption of Hacac on the metals, nitrides and oxides that meet in selective deposition, changing the surface", "Adsorption of Hacac on Ru(0001), changing how the surface is ended"], "definition": "The energy of the slab with one adsorbate, less those of the relaxed clean slab and the free adsorbate, so that a negative one means binding. It has no zero-point, thermal or spin–orbit term.", "slab": "The slab was cut from the bulk crystal, with 4 atomic layers. The lowest 2 are held at the bulk's places. Its cell has 64 Ru, and one adsorbate on one side, which is 0.99 per nm².", "structures": "A value beyond DFT is from single points on r²SCAN+rVV10's lattice and structures, and not at its own minimum. The structure with the adsorbate is the lowest found in which it stays whole, from poses that learned potentials proposed. 4 of its C are each bonded to 1 Ru of the surface; 2 of its O are each bonded to 1 Ru of the surface; 1 of its H is bonded to 1 Ru of the surface.", "methods": {"RPA": "Exact exchange and the RPA's correlation on PBEsol's orbitals, with PAW, cutoffs of 570 eV for the orbitals and 200 eV for the response, and the DFT code's own corrections for that cutoff and for the mesh. It takes the whole slab, without spin, in a cell 22 Å high, with a shifted 2×2 mesh, and the free adsorbate in a box. The slab has Fermi–Dirac smearing of 0.1 eV.", "the functionals": "Plane-wave PAW DFT, with a dipole correction and Gaussian smearing of 0.2 eV, extrapolated to none. r²SCAN+rVV10 relaxed the slabs at a cutoff of 570 eV with a shifted 2×2 mesh, and their energies are single points with a shifted 3×3 mesh. rev-vdW-DF2 and vdW-DF2 each relaxed the lowest structure and its references again, with no search of its own (so a looser form may be lower in it) and with the slab scaled to its own lattice, at 510 eV (570 for vdW-DF2). The free adsorbate is in a box, at Γ with 0.01 eV of smearing, relaxed from a conformer that the learned potential OrbMol chose. The DFT code's cutoffs are the middle of a smooth edge, and its single points have its search for lower electronic states. The slab's runs have no spin."}, "known_errors": {"beyond DFT": "Against 16 measured energies of NH₃ and small organic molecules on Cu, Ag, Au and Pt, RPA erred by 0.12 eV (18%) on average, and missed our marks for changes between like cases; r²SCAN+rVV10 erred by 0.22 eV (31%) in the same cases. In tests of convergence alone, a finer mesh or a higher response cutoff moved the RPA by 0.01 eV (1%) on average.", "the functionals": "Against 16 measured energies of NH₃ and small organic molecules on Cu, Ag, Au and Pt, r²SCAN+rVV10 failed our check. It missed them by 0.22 eV on average (31% of their mean), always binding too strongly, and changes between like cases by 0.22 eV (42%). The other methods' errors in the energies were 11% in rev-vdW-DF2, 34% in vdW-DF2 and 55% in RPBE (4 cases). Against the RPA on its own structures, on Cu, Ru, Mo and TiN, r²SCAN+rVV10 bound molecules more strongly by 0.42 eV on average (44%, in 38 cases), and atoms and radicals by 0.45 eV (12%, in 17). rev-vdW-DF2 did so by 21% and 13%. In 70 random cases, two searches that were at least as thorough as this one differed by over 0.05 eV in five (by up to 1.2 eV, or about 50%), and in a sixth only one of them found a minimum with the molecule whole. So a lower structure is missed in a few per cent or more. In 25 cases, 1.3 to 2 times the area moved the energy by 0.02 eV on average (1%), and 0.19 at most. On ten metallic faces two more held layers moved CO's and O's energies by 0.06 eV on average (2%), and by 0.13 at most."}, "adsorption_energy_eV": {"RPA": -1.43, "r²SCAN+rVV10": -2.15, "rev-vdW-DF2": -1.73, "vdW-DF2": -0.72}, "agreement": "All the methods agree on the sign.", "structure": {"about": "In Å, from the slab's nearest atom, with z along the outward normal.", "cell_ang": [[10.788, 0.0, 0.0], [-5.394, 9.343, 0.0], [0.0, 0.0, 27.0]], "adsorbate": ["C 0.14 0.20 2.45", "C 1.30 -0.63 2.05", "O 2.50 -0.06 2.01", "C 1.21 -2.06 2.17", "C 2.35 -2.90 2.02", "C 2.38 -4.27 2.61", "O 3.64 -2.31 2.08", "H -0.60 0.63 1.62", "H 0.48 1.12 2.92", "H -0.56 -0.35 3.08", "H 0.31 -2.49 2.59", "H 2.85 -4.22 3.60", "H 1.37 -4.69 2.70", "H 3.00 -5.00 2.05", "H 3.44 -1.32 2.18"], "nearest_atoms_of_the_slab": ["Ru 0.00 0.00 0.00", "Ru 2.73 0.02 -0.09", "Ru 1.38 -2.42 0.03", "Ru 2.73 -4.73 -0.10", "Ru 4.10 -2.36 -0.08", "Ru -1.33 2.33 -0.12", "Ru -2.71 -0.02 -0.10", "Ru -0.02 -4.72 -0.11", "Ru 1.38 2.37 -0.12", "Ru -1.36 -2.39 -0.10", "Ru 5.44 -4.71 -0.11", "Ru 5.45 0.00 -0.11", "Ru 1.36 -7.05 -0.10", "Ru 4.08 2.34 -0.11", "Ru -1.32 0.75 -2.15", "Ru 6.79 -2.36 -0.10"]}, "run_times": ["the RPA on PBEsol's orbitals, in the DFT code, 2 runs (64 to 79 atoms): 150 to 158 s each on one H200.", "the RPA on PBEsol's orbitals, for the free adsorbate, in the DFT code (15 atoms): 66 s on one H100."]}